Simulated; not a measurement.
{"formula": "Am3SbO7", "space_group": "P-1", "property": "electric field gradients and quadrupole couplings", "method": {"name": "r²SCAN", "program": "dft", "known_error": "In our tests on 74 crystals, none a known magnet or with a U, 83 quadrupole couplings lay typically 10% from the measured ones, but small ones can be far off, and in four salts with nearly degenerate d orbitals Fe's Mössbauer splittings were mostly 1.6 to 3 times too large."}, "notes": ["The gradients are for atoms at rest. Vzz is the tensor's principal value of largest size. A coupling is the size of eQVzz/h, for the isotope's tabulated quadrupole moment Q (Stone, IAEA, INDC(NDS)-0833, 2021). A site's number counts its element's sites in the structure's order.", "Spin–orbit coupling is left out, which can move the gradients at and beside Am and Sb. In our tests it moved some heavy elements' by next to nothing, and Bi's in Bi₂Se₃ by over half.", "The gradients are those of the magnetic state, whose order, uneven filling of the orbitals or slight distortion can give a site a gradient or an asymmetry that the structure's symmetry forbids. Where it makes a site's atoms differ, the largest is given. An NQR line leaves out the hyperfine field of that order, which would split it.", "The remaining notes are on the crystal's structure and ground state.", "Nearly all the compounds of Am from which the hull is built are copies of like elements' compounds, so a missing competing phase is likelier than usual.", "A partly filled 5f shell has several states in r²SCAN, and a calculation can end in one that is up to 0.1 eV per atom above the lowest, with another gap and another ranking of the magnetic orders. In our tests against measurement, r²SCAN bound trivalent americium too weakly, by about 0.8 eV for each Am atom, and tetravalent by 0.4. So it can make americium divalent where it really isn't.", "The ground state's moments on americium are the spins alone, without the orbital moments that spin–orbit coupling brings. In trivalent americium, the usual kind, the orbital moment cancels the spin, so americium may really have no moment.", "r²SCAN puts the filled 5f levels of americium too high and the empty ones too low, so the real gap may be much wider than r²SCAN's, as it was by 1.5 to 2 eV in our tests of three dioxides.", "r²SCAN can choose the wrong magnetic order, or give one to a crystal that really has none."], "caution": "Some of these results are doubtful; see the notes after them.", "structure": {"cell": {"a": 6.61, "b": 6.504, "c": 7.736, "alpha": 72.75, "beta": 89.95, "gamma": 82.11}, "sites": [["Am", "2i", 0.2488, 0.4871, 0.3797], ["Am", "2i", 0.2599, 0.4725, 0.8802], ["Am", "2i", 0.463, 0.9955, 0.2528], ["Sb", "1a", 0, 0, 0], ["Sb", "1b", 0, 0, 0.5], ["O", "2i", 0.073, 0.6717, 0.6054], ["O", "2i", 0.0763, 0.678, 0.0554], ["O", "2i", 0.0869, 0.9431, 0.2651], ["O", "2i", 0.2797, 0.0649, 0.5148], ["O", "2i", 0.282, 0.0643, 0.954], ["O", "2i", 0.4375, 0.3551, 0.1647], ["O", "2i", 0.453, 0.3646, 0.6565]], "relaxed_in": "r²SCAN", "starting_structure": "a guess, made by putting other elements into another crystal's structure, with its cell estimated from like compounds, by learned potentials and a fit to DFT's volumes"}, "values": {"sites": {"Am1": {"Vzz_1e21_V_per_m2": null}, "Am2": {"Vzz_1e21_V_per_m2": null}, "Am3": {"Vzz_1e21_V_per_m2": null}, "Sb1": {"Vzz_1e21_V_per_m2": 12.5, "asymmetry": 0.52, "Vzz_axis": "along c", "isotope": "121Sb", "quadrupole_coupling_size_MHz": 165, "highest_NQR_line_MHz": 47.1}, "Sb2": {"Vzz_1e21_V_per_m2": -11.9, "asymmetry": 0.58, "Vzz_axis": "towards a neighbouring O", "isotope": "121Sb", "quadrupole_coupling_size_MHz": 157, "highest_NQR_line_MHz": 44.4}, "O1": {"Vzz_1e21_V_per_m2": 7.86, "asymmetry": 0.05, "isotope": "17O", "quadrupole_coupling_size_MHz": 4.87, "highest_NQR_line_MHz": 1.46}, "O2": {"Vzz_1e21_V_per_m2": 8.2, "asymmetry": 0.1, "isotope": "17O", "quadrupole_coupling_size_MHz": 5.07, "highest_NQR_line_MHz": 1.52}, "O3": {"Vzz_1e21_V_per_m2": 9.0, "asymmetry": 0.8, "isotope": "17O", "quadrupole_coupling_size_MHz": 5.57, "highest_NQR_line_MHz": 1.52}, "O4": {"Vzz_1e21_V_per_m2": 8.56, "asymmetry": 0.21, "isotope": "17O", "quadrupole_coupling_size_MHz": 5.3, "highest_NQR_line_MHz": 1.58}, "O5": {"Vzz_1e21_V_per_m2": 8.15, "asymmetry": 0.16, "isotope": "17O", "quadrupole_coupling_size_MHz": 5.05, "highest_NQR_line_MHz": 1.51}, "O6": {"Vzz_1e21_V_per_m2": -0.53, "asymmetry": 0.87, "isotope": "17O", "quadrupole_coupling_size_MHz": 0.33, "highest_NQR_line_MHz": 0.089}, "O7": {"Vzz_1e21_V_per_m2": -0.88, "asymmetry": 0.55, "isotope": "17O", "quadrupole_coupling_size_MHz": 0.543, "highest_NQR_line_MHz": 0.155}}}, "ground_state": {"method": "r²SCAN", "program": "dft", "energy_above_hull_meV_per_atom": 8, "magnetic_order": "ferromagnetic"}, "notes_on_the_results": {"notes": ["In 10²¹ V/m², Vzz comes out as +27.9 (asymmetry 0.54) at Am1, +24.2 (asymmetry 0.75) at Am2 and −23.3 (asymmetry 0.98) at Am3. That isn't given as a value, since the f shell may be partly filled, and this calculation can't be relied on for which of its orbitals are filled.", "By Löwdin's projections, Sb1's p orbital along the axis of Vzz holds 0.57 electrons, and the two across it 0.58 each on average; Sb2's p orbital along the axis of Vzz holds 0.58 electrons, and the two across it 0.58 each on average. These counts move charge from anions to cations, so they compare only between sites with like neighbours, and to about 0.03 electron. In our tests an imbalance of under 0.2 electron followed the gradient poorly.", "Where the asymmetry is near 1, Vzz's sign and axis say little.", "The remaining notes are on the crystal's structure and ground state.", "The crystal lies 8 meV per atom above another structure of this formula, one built by analogy with a form of Sm₃SbO₇, in space group Cmcm."]}, "run_times": {"this_property": ["r²SCAN single point with electric field gradients (22 atoms, 144 k-points, spin-polarised): 2.3 min on 16 vCPUs (Intel Xeon).", "r²SCAN single point (22 atoms, 144 k-points, spin-polarised): 4.2 min on 16 vCPUs (Intel Xeon).", "Together these used 1.7 vCPU-hours."]}}